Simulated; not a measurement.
{"formula": "Sc3AsP2", "space_group": "Pnma", "property": "band gap", "method": {"name": "HSE06, without phonons or spin–orbit coupling", "program": "dft", "known_error": "In our tests HSE06 closed several narrow gaps, of up to 0.3 eV, and an optical one of 0.75 eV. A zero can also be false where the real crystal has a lower symmetry."}, "structure": {"cell": {"a": 7.597, "b": 5.372, "c": 11.39}, "sites": [["Sc", "4c", 0.1199, 0.25, 0.0858], ["Sc", "4c", 0.1251, 0.25, 0.7496], ["Sc", "4c", 0.1303, 0.25, 0.4145], ["As", "4c", 0.3744, 0.25, 0.9182], ["P", "4c", 0.375, 0.25, 0.2484], ["P", "4c", 0.3758, 0.25, 0.5837]], "relaxed_in": "r²SCAN", "starting_structure": "a calculated one from the Alexandria database"}, "values": {"band_gap_eV": 0.0}, "ground_state": {"method": "r²SCAN", "program": "dft", "energy_above_hull_meV_per_atom": 7, "band_gap_eV": 0.0, "magnetic_order": "none"}, "run_times": {"this_property": ["HSE06 single point with band energies (24 atoms, 32 k-points, bands at 5 k-points): 75 s on 32 vCPUs (Intel Xeon)."]}}